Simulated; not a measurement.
{"formula": "K2CuBr2Cl2", "space_group": "Cmmm", "property": "magnetic ground state among collinear orders", "method": {"name": "r²SCAN+rVV10", "program": "dft", "known_error": "On insulators without a U in our tests, it told rightly whether a magnet has a net moment or is an antiferromagnet in 124 of 135, missed measured ordered moments by 0.4 μB on average, and gave an order to 9 of 22 that really have none. Its competing phases and elements may have used any of our builds. Put on one zero, their energies agreed within 0.13 meV per atom in nine of ten, but about one magnetic run in fifty ended in another state."}, "notes": ["The moments are spins alone, and a site's is that within a sphere whose radius is about 0.4 of its atom's shortest bond.", "Without a U, the gap in r²SCAN+rVV10 of a compound with moments on an open d shell can be several times too narrow."], "caution": "Some of these results are doubtful; see the notes after them.", "structure": {"cell": {"a": 9.615, "b": 10.675, "c": 4.098}, "sites": [["K", "4e", 0.25, 0.25, 0], ["Cu", "2c", 0.5, 0, 0.5], ["Br", "4h", 0.2465, 0, 0.5], ["Cl", "4j", 0, 0.2885, 0.5]], "relaxed_in": "r²SCAN+rVV10", "starting_structure": "a calculated one, made by putting other elements into a structure from the Materials Project or the Crystallography Open Database and relaxing it with the learned potential PET-OMat"}, "values": {"magnetic_order": "antiferromagnetic", "kind_of_order_is_decided_in_this_method": true, "net_moment_μB_per_formula_unit": 0.0, "site_moments_μB": {"Cu": [0.51, -0.51], "Br": [0.09, -0.09], "Cl": [0.08, -0.08]}, "list_of_orders": [{"order": "the ground state's order (spins opposed in all of the Cu–Cu pairs at 4.10 Å and all at 7.18 Å)", "energy_meV_per_magnetic_atom": -17.1}, {"order": "spins opposed in none of the Cu–Cu pairs at 4.10 Å and all at 7.18 Å", "energy_meV_per_magnetic_atom": -16.2}, {"order": "spins opposed in all of the Cu–Cu pairs at 4.10 Å and half at 7.18 Å", "energy_meV_per_magnetic_atom": -10.6}, {"order": "spins opposed in none of the Cu–Cu pairs at 4.10 Å and half at 7.18 Å", "energy_meV_per_magnetic_atom": -9.8}, {"order": "parallel spins", "energy_meV_per_magnetic_atom": 0}]}, "ground_state": {"method": "r²SCAN+rVV10", "program": "dft", "energy_above_hull_meV_per_atom": 17}, "notes_on_the_results": {"notes": ["By their coarse meshes of k-points, the list's energies can be several meV off.", "Spins are opposed in all of the Cu–Cu pairs at 4.10 Å.", "This is the lowest state found from seven collinear starts. The list's distances and energies, per Cu, are from rougher runs with fewer k-points, on the structure relaxed from parallel spins. With the full k-points, and relaxed only where that promised a gain, this state lies 17.1 meV per Cu below parallel spins. Relaxing this order promised next to no gain, so its structure is the one to which the parallel start relaxed. The list leaves out further states, from −0.9 up.", "By our own fit to the orders' energies, the couplings compete. So a non-collinear order, which this search leaves out, may be lower."]}}